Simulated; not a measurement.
{"formula": "YNi4Zn", "space_group": "F-43m", "property": "relaxed structure and formation energy", "method": {"name": "r²SCAN", "program": "dft", "known_error": "On alloys and other crystals with few anions or none in our tests, it missed measured formation enthalpies by 0.05 eV per atom and volumes by 1.5% on average. Its competing phases and elements may have used one too. Put on one zero, their energies agreed within 0.13 meV per atom in nine of ten, but about one magnetic run in fifty ended in another state."}, "notes": ["A learned potential took the relaxation's first steps, and DFT finished it. No distortion of lower symmetry was looked for, except any that an order of spins or orbitals brings, so the crystal may be unstable against one.", "The hull is built from a list of measured and predicted phases of these elements, in the same method. Most of those were relaxed by a learned potential and then loosely by DFT, which in a few left the potential's cell as it was.", "In our tests the cohesive energies of 22 transition metals missed by 0.4 eV per atom on average, and a compound carries its elements' errors in proportion.", "The states at the Fermi level are averaged over about 0.1 eV.", "The formation energy is relative to hcp Y (ferromagnetic in r²SCAN, unlike the real metal; the moments lower that metal by about 40 meV per Y atom), ferromagnetic fcc Ni and hcp Zn."], "values": {"formation_energy_eV_per_atom": -0.338, "energy_above_hull_meV_per_atom": 16, "cohesive_energy_eV_per_atom": 4.37, "band_gap_eV": 0.0, "states_at_fermi_level_per_eV_per_atom": 0.62, "unenhanced_sommerfeld_coefficient_mJ_per_K2_per_mol_of_atoms": 1.45, "density_g_per_cm3": 8.05, "volume_Å3_per_atom": 13.38, "magnetic_order": "none", "dimensions_of_bonding": 3, "is_polar": false, "nearest_neighbours_Å": {"Ni–Ni": 2.39, "Ni–Zn": 2.84, "Y–Ni": 2.84}, "neighbours": {"Y": "12 Ni at 2.84 Å and 4 Zn at 2.97 Å", "Ni": "6 Ni (3 at 2.39 and 3 at 2.45 Å), 3 Zn at 2.84 Å and 3 Y at 2.84 Å [icosahedron]", "Zn": "12 Ni at 2.84 Å and 4 Y at 2.97 Å"}, "lowest_mixture_of_other_formulas": [{"formula": "Y2Ni7Zn3", "space_group": "P2/m", "share_of_atoms": 0.667, "formation_energy_eV_per_atom": -0.374, "structure_is_by_analogy": true}, {"formula": "YNi5", "space_group": "P6/mmm", "share_of_atoms": 0.333, "formation_energy_eV_per_atom": -0.292, "structure_is_from": "the Materials Project"}], "energy_above_that_mixture_meV_per_atom": 9}, "structure": {"cell": {"a": 6.848}, "sites": [["Y", "4a", 0, 0, 0], ["Ni", "16e", 0.6234, 0.6234, 0.6234], ["Zn", "4c", 0.25, 0.25, 0.25]], "relaxed_in": "r²SCAN", "before_relaxation": {"source": "a calculated one from the Alexandria database", "space_group": "F-43m", "cell": {"a": 6.925}, "sites": [["Y", "4a", 0, 0, 0], ["Ni", "16e", 0.6237, 0.6237, 0.6237], ["Zn", "4c", 0.25, 0.25, 0.25]]}}, "notes_on_the_results": {"notes": ["The crystal lies 16 meV per atom above another structure of this formula, one built by analogy with a form of TbNi₄Al, in space group Cmmm. That structure has a formation energy of −0.354 eV per atom and 13.7 Å³ per atom, and is listed with 6 atoms in its primitive cell. On its own mesh of k-points, that structure's gap is zero in r²SCAN.", "The relaxed crystal is itself among the listed phases, one built by analogy with a form of YMgNi₄.", "Weak moments appear on a coarse mesh of k-points, but not on the finest."]}, "run_times": {"relaxation_and_ground_state": ["The learned potential PET-OMat, first guess at the structure, which DFT may not use (6 atoms): 8 s on 4 vCPUs (Intel Xeon).", "r²SCAN single point, 14 runs: from 8 s (6 atoms, 432 k-points, light settings) to 60 s (12 atoms, 256 k-points, spin-polarised, light settings) on 4 vCPUs (AMD EPYC), summing to 5.9 min.", "r²SCAN relaxation (6 atoms, 8×8×8 k-mesh, spin-polarised, 6 steps): 27 s on 4 vCPUs (AMD EPYC).", "r²SCAN single point with band energies (6 atoms, 8×8×8 k-mesh, bands at 108 k-points): 21 s on 4 vCPUs (AMD EPYC).", "Together these used 27 vCPU-minutes."]}}